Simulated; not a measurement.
{"formula": "K2P2O5F2", "space_group": "C2/c", "property": "Bader charges", "method": {"name": "r²SCAN, with Bader's analysis of the density", "program": "our DFT code", "known_error": "In our tests on over 100 crystals, our DFT code's and VASP's mean charges of an element differed by 0.01 e in the median, and by about 0.3 e at most, in perchlorates, where our DFT code's match a calculation with all the electrons."}, "notes": ["A Bader charge is not an oxidation state: in a salt it's usually smaller, and in an alloy it also counts how the atoms share the space.", "Our own script averages the atoms' charges, and gives any maximum of the density on a bond between two like atoms of a non-metal or metalloid to those atoms.", "The remaining notes are on the crystal's structure and ground state.", "The gap in r²SCAN is typically 20 to 30% too narrow, by our tests."], "structure": {"cell": {"a": 12.594, "b": 7.552, "c": 7.229, "beta": 91.77}, "sites": [["K", "8f", 0.1406, 0.1357, 0.3666], ["P", "8f", 0.098, 0.3026, 0.8596], ["O", "4e", 0, 0.604, 0.25], ["O", "8f", 0.0609, 0.2005, 0.0205], ["O", "8f", 0.1707, 0.2164, 0.7291], ["F", "8f", 0.1527, 0.4782, 0.9315]], "relaxed_in": "r²SCAN", "starting_structure": "a measured one from the Crystallography Open Database"}, "values": {"mean_charges_e": {"K": 0.9, "P": 3.86, "O": -1.57, "F": -0.85}, "mean_basin_volumes_Å3": {"K": 19.9, "P": 3.0, "O": 18.5, "F": 16.6}}, "ground_state": {"method": "r²SCAN", "program": "our DFT code", "energy_above_hull_meV_per_atom": 0, "magnetic_order": "none"}, "run_times": {"this_property": ["Our DFT code, r²SCAN single point with Bader charges (22 atoms, 5×5×5 k-mesh): 13 s on 16 vCPUs (AMD EPYC)."]}}